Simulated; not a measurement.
{"formula": "C8H11BF4N6O2", "space_group": "P-1", "property": "effective masses", "method": {"name": "r²SCAN+rVV10 without spin–orbit coupling or phonons, as the bare bands' conductivity masses, averaged over each edge's carriers at 300 K", "program": "The DFT code and BoltzTraP2 26.3.1"}, "notes": ["A carrier's mass is the harmonic mean over directions.", "The distance to the next band is the least at one k-point, among the states within 0.1 eV of the edge.", "Values are capped at 50 mₑ. A heavier mass is only rough, and the interpolation's noise can make it far too light.", "Coordinates of k are in the reciprocal axes of the conventional cell.", "The remaining notes are on the crystal's structure and ground state.", "In a crystal of molecules, the gap in r²SCAN+rVV10 was typically 35 to 45% narrower than by G₀W₀ in our tests."], "structure": {"cell": {"a": 8.022, "b": 8.483, "c": 9.309, "alpha": 112.43, "beta": 87.4, "gamma": 103.54}, "sites": [["C", "2i", 0.0733, 0.1007, 0.3179], ["C", "2i", 0.0882, 0.8032, 0.8315], ["C", "2i", 0.1095, 0.4046, 0.3737], ["C", "2i", 0.1542, 0.2776, 0.4075], ["C", "2i", 0.1892, 0.4079, 0.9357], ["C", "2i", 0.3478, 0.3163, 0.0791], ["C", "2i", 0.3713, 0.6211, 0.1521], ["C", "2i", 0.418, 0.4925, 0.1816], ["H", "2i", 0.0406, 0.5369, 0.769], ["H", "2i", 0.0391, 0.8397, 0.2761], ["H", "2i", 0.1148, 0.0615, 0.8591], ["H", "2i", 0.1662, 0.5425, 0.4352], ["H", "2i", 0.1992, 0.9862, 0.4184], ["H", "2i", 0.2509, 0.3086, 0.4971], ["H", "2i", 0.2303, 0.6759, 0.0033], ["H", "2i", 0.3403, 0.0585, 0.0283], ["H", "2i", 0.4199, 0.7595, 0.2204], ["H", "2i", 0.4803, 0.2103, 0.184], ["H", "2i", 0.5056, 0.5219, 0.2781], ["B", "2i", 0.414, 0.828, 0.5833], ["O", "2i", 0.0864, 0.3787, 0.8255], ["O", "2i", 0.1904, 0.8387, 0.9408], ["N", "2i", 0.0096, 0.6347, 0.7412], ["N", "2i", 0.0453, 0.9313, 0.796], ["N", "2i", 0.107, 0.9659, 0.3381], ["N", "2i", 0.2311, 0.2773, 0.9634], ["N", "2i", 0.2608, 0.5791, 0.0303], ["N", "2i", 0.3968, 0.1851, 0.0956], ["F", "2i", 0.2606, 0.8182, 0.5094], ["F", "2i", 0.3941, 0.673, 0.6134], ["F", "2i", 0.4449, 0.9711, 0.7255], ["F", "2i", 0.4491, 0.1606, 0.5129]], "relaxed_in": "r²SCAN+rVV10", "starting_structure": "a measured one from the Crystallography Open Database"}, "values": {"electron_mass_mₑ": 7.9, "electron_masses_by_direction_mₑ": {"along b": 2.7, "at 11° from the normal to the ab plane": "over 50", "at 9° from the normal to the bc plane": "over 50"}, "electron_density_of_states_mass_mₑ": 10, "effective_density_of_conduction_states_at_300_K_per_cm3": 8.4e+20, "conduction_bottom_at": "zone-boundary point k = (0.5, −0.5, 0.5)", "distance_to_the_next_conduction_band_eV": 0.27, "hole_mass_mₑ": 5.9, "hole_masses_by_direction_mₑ": {"at 2° from a": 2.2, "at 3° from c": 22, "at 3° from the normal to the ac plane": "over 50"}, "hole_density_of_states_mass_mₑ": 6.4, "effective_density_of_valence_states_at_300_K_per_cm3": 4.1e+20, "valence_top_at": "zone-boundary point k = (0, 0.5, 0)", "distance_to_the_next_valence_band_eV": 0.16}, "ground_state": {"method": "r²SCAN+rVV10", "program": "dft", "energy_above_hull_meV_per_atom": 88, "magnetic_order": "none"}, "notes_on_the_results": {"notes": ["Electrons, whose edge lies at the zone-boundary point k = (0.5, −0.5, 0.5): 2.74 mₑ along b, 78 at 11° from the normal to the ab plane and 320 at 9° from the normal to the bc plane, with a harmonic mean of 7.88. Their density-of-states mass, with all bands and valleys, is 10.4 mₑ. At the edge's own wavevector, the next band lies 0.41 eV higher. Among the states within 0.1 eV of the edge, that vertical distance falls to about 0.27 eV.", "Holes, whose edge lies at the zone-boundary point k = (0, 0.5, 0): 2.24 mₑ at 2° from a, 22.2 at 3° from c and 73 at 3° from the normal to the ac plane, with a harmonic mean of 5.94. Their density-of-states mass, with all bands and valleys, is 6.42 mₑ. At the edge's own wavevector, the next band lies 0.31 eV lower. Among the states within 0.1 eV of the edge, that vertical distance falls to about 0.16 eV.", "The remaining notes are on the crystal's structure and ground state.", "Its volume ends 8% smaller than in the measured structure from which it began. The calculation leaves out thermal and zero-point expansion."], "on_the_method": {"known_error": "We have no test on crystals of molecules or on bands as narrow as its electrons' and holes', whose masses depend strongly on the functional, and whose real carriers often hop as small polarons."}}, "run_times": {"this_property": ["r²SCAN+rVV10 single point with band energies, 6 runs (64 atoms, 18 k-points): from 8 s (bands at 1 k-point) to 58 s (bands at 320 k-points) on 16 vCPUs (AMD EPYC), summing to 3.3 min.", "BoltzTraP2, band interpolation and Boltzmann transport (64 atoms, 6 bands, 375 irreducible k-points): 5 s on 4 vCPUs (AMD EPYC).", "Together these used 53 vCPU-minutes."]}}